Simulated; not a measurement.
{"formula": "CdInIBr4", "space_group": "C2/m", "property": "orbital make-up of the electronic states", "method": {"name": "r²SCAN+rVV10, with Löwdin's projections of the states", "program": "our DFT code", "known_error": "In our tests on 61 crystals, our DFT code and VASP agreed within 0.05 eV on a centre and 1 point on a share nine times in ten, but another choice of orbitals often changes a share by 10 to 60% of itself, and typically moves a centre by 0.1 eV, or by 0.3 for an early metal's d and 0.7 for a metal's p."}, "notes": ["Our DFT code projects the states on free atoms' orbitals, made orthogonal by Löwdin's method, and our own script averages over energy, so counts and shares are approximate.", "A shell's centre is the mean energy of the middle 80% of its filled states, over all its element's atoms, and its marks are the means around their 10% and 90% points. Its count includes its share of the bonds, so a formally empty shell has one too.", "In our tests against measurement (in arXiv:1505.05245 and arXiv:2007.11150), r²SCAN put the d states of Zn and Cd 1.6 to 3.2 eV too high.", "Energies are from the valence-band top, and states are counted down to −17 eV. A shell may have gaps between its marks, so its centre is a mean and needn't be a level. Weight in a distant band can pull a mark far out, and the centre too.", "The shares of the highest filled and the lowest empty state are means over any states that are degenerate with them. Those within 0.3 eV can differ, since a flatter band nearby can outweigh that state.", "The rest of the states lies in shells that aren't named, such as most elements' outer s, or in no orbital, as between the atoms. Most metals' empty p shells aren't projected on, so their neighbours' counts and shares take in part of that weight.", "These states are calculated without spin–orbit coupling, which would split Br 4p, I 5p and In 5p.", "The remaining notes are on the crystal's structure and ground state.", "The gap of a halide in r²SCAN+rVV10 is typically 25 to 35% too narrow, by our tests."], "caution": "The crystal's structure or ground state is in some doubt; see the notes after the results.", "values": {"filled_shells": {"Cd 4d": {"electrons_per_atom": 10.0, "centre_eV": -7.81, "lower_mark_eV": -8.0, "upper_mark_eV": -7.7}, "In 5s": {"electrons_per_atom": 0.9, "centre_eV": -6.01, "lower_mark_eV": -14.2, "upper_mark_eV": -4.2}, "In 5p": {"electrons_per_atom": 1.4, "centre_eV": null, "lower_mark_eV": null, "upper_mark_eV": -1.7}, "I 5p": {"electrons_per_atom": 5.5, "centre_eV": -1.25, "lower_mark_eV": -3.2, "upper_mark_eV": -0.3}, "Br 4p": {"electrons_per_atom": 5.4, "centre_eV": -1.7, "lower_mark_eV": -3.7, "upper_mark_eV": -0.5}}, "shares_within_0.3_eV_of_the_valence_band_top_percent": {"Br 4p": 58, "I 5p": 41, "the rest": 1}, "shares_within_0.3_eV_of_the_conduction_band_bottom_percent": {"In 5s": 40, "Br 4p": 32, "I 5p": 3, "In 5p": 2, "the rest": 23}, "shares_of_the_highest_filled_state_percent": {"I 5p": 61, "Br 4p": 39}, "shares_of_the_lowest_empty_state_percent": {"In 5s": 40, "Br 4p": 29, "I 5p": 3, "In 5p": 2, "the rest": 26}}, "structure": {"cell": {"a": 14.539, "b": 7.958, "c": 9.778, "beta": 102.53}, "sites": [["Cd", "4i", 0.1157, 0, 0.0802], ["In", "4i", 0.3915, 0, 0.7466], ["I", "4i", 0.0399, 0, 0.792], ["Br", "4i", 0.3537, 0, 0.4888], ["Br", "4i", 0.4378, 0, 0.1442], ["Br", "8j", 0.2157, 0.2668, 0.1784]], "relaxed_in": "r²SCAN+rVV10", "starting_structure": "a calculated one from the Alexandria database"}, "ground_state": {"method": "r²SCAN+rVV10", "program": "our DFT code", "energy_above_hull_meV_per_atom": 127, "magnetic_order": "none"}, "notes_on_the_results": {"notes": ["Part of In 5p lies far down, among the s bands, which pull its lower mark down to −14.6 eV, and can pull its centre too, which comes out at −5.89 eV, so neither is given as a value.", "The remaining notes are on the crystal's structure and ground state.", "The crystal's relaxation moved far from the starting structure."]}, "run_times": {"this_property": ["Our DFT code, r²SCAN+rVV10 single point with density of states (14 atoms, 48 k-points, 384-point k-mesh for the density of states): 24 s on 16 vCPUs (AMD EPYC)."]}}